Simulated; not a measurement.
{"formula": "Ca2ScNpN4", "space_group": "P2/m", "property": "orbital make-up of the electronic states", "method": {"name": "r²SCAN, with Löwdin's projections of the states", "program": "our DFT code", "known_error": "In our tests on 61 crystals, our DFT code and VASP agreed within 0.05 eV on a centre and 1 point on a share nine times in ten, but another choice of orbitals often changes a share by 10 to 60% of itself, and typically moves a centre by 0.1 eV, or by 0.3 for an early metal's d and 0.7 for a metal's p."}, "notes": ["Our DFT code projects the states on free atoms' orbitals, made orthogonal by Löwdin's method, and our own script averages over energy, so counts and shares are approximate.", "A shell's centre is the mean energy of the middle 80% of its filled states, over all its element's atoms, and its marks are the means around their 10% and 90% points. Its count includes its share of the bonds, so a formally empty shell has one too.", "What a shell has below the lowest energy that is counted, as in the 2s bands of N, O and F, is left out, so its count can be short.", "Energies are from the valence-band top, and states are counted down to −12 eV. A shell may have gaps between its marks, so its centre is a mean and needn't be a level. Weight in a distant band can pull a mark far out, and the centre too.", "In reality the 5f states of Np are much changed by spin–orbit coupling and by correlation, which are left out, so their figures are only a rough guide.", "The shares of the highest filled and the lowest empty state are means over any states that are degenerate with them. Those within 0.3 eV can differ, since a flatter band nearby can outweigh that state.", "The rest of the states lies in shells that aren't named, such as most elements' outer s, or in no orbital, as between the atoms. Most metals' empty p shells aren't projected on, so their neighbours' counts and shares take in part of that weight.", "The empty d shell of Ca is projected on for the shares, and not for the counts.", "The d shells of Ca, Sc and Np are wide enough to take in part of the neighbours' states, so their weight in the filled states can be too high.", "The remaining notes are on the crystal's structure and ground state.", "A partly filled 5f shell has several states in r²SCAN, and a calculation can end in one that is up to 0.1 eV per atom above the lowest, with another gap and another ranking of the magnetic orders.", "The ground state's moments on neptunium are the spins alone, without the orbital moments that spin–orbit coupling brings. The real moments on neptunium, and their order, may be quite different, or they may vanish.", "r²SCAN puts the filled 5f levels of neptunium too high and the empty ones too low, so the real gap may be much wider than r²SCAN's.", "With spin–orbit coupling a gap in r²SCAN is usually too narrow, so it needn't be nearer the real one than the gap without.", "r²SCAN can choose the wrong magnetic order, or give one to a crystal that really has none."], "caution": "The crystal's structure or ground state is in some doubt; see the notes after the results.", "structure": {"cell": {"a": 5.737, "b": 3.445, "c": 5.887, "beta": 107.47}, "sites": [["Ca", "1a", 0, 0, 0], ["Ca", "1e", 0.5, 0.5, 0], ["Sc", "1f", 0, 0.5, 0.5], ["Np", "1g", 0.5, 0, 0.5], ["N", "2m", 0.2531, 0, 0.7093], ["N", "2n", 0.2547, 0.5, 0.2795]], "relaxed_in": "r²SCAN", "starting_structure": "a calculated one from the Alexandria database"}, "values": {"filled_shells": {"Sc 3d": {"electrons_per_atom": 1.3, "centre_eV": -3.09, "lower_mark_eV": -4.3, "upper_mark_eV": -2.0}, "Np 6d": {"electrons_per_atom": 1.9, "centre_eV": -3.73, "lower_mark_eV": -4.8, "upper_mark_eV": -2.5}, "Np 5f": {"electrons_per_atom": 3.8, "centre_eV": -1.67, "lower_mark_eV": -3.3, "upper_mark_eV": -0.4}, "N 2p": {"electrons_per_atom": 4.2, "centre_eV": -3.02, "lower_mark_eV": -4.3, "upper_mark_eV": -1.9}}, "shares_within_0.3_eV_of_the_valence_band_top_percent": {"Np 5f": 81, "N 2p": 10, "Ca 3d": 4, "Np 6d": 3, "Sc 3d": 1, "the rest": 1}, "shares_within_0.3_eV_of_the_conduction_band_bottom_percent": {"Np 5f": 38, "Ca 3d": 23, "Sc 3d": 22, "Np 6d": 9, "N 2p": 5, "the rest": 3}, "shares_of_the_highest_filled_state_percent": {"Np 5f": 86, "N 2p": 13, "the rest": 1}, "shares_of_the_lowest_empty_state_percent": {"Ca 3d": 45, "Sc 3d": 26, "Np 6d": 25, "N 2p": 3, "the rest": 2}, "other_spins_edge_below_the_valence_band_top_eV": 1.21, "other_spins_edge_above_the_conduction_band_bottom_eV": 0.18, "top_and_bottom_have_opposite_spins": false}, "ground_state": {"method": "r²SCAN", "program": "our DFT code", "energy_above_hull_meV_per_atom": 22, "magnetic_order": "ferromagnetic", "kind_of_order_is_decided_in_this_method": false}, "notes_on_the_results": {"notes": ["The remaining notes are on the crystal's structure and ground state.", "The magnetic order is undecided, since the lowest states are too close to rank with confidence.", "The gap depends on the order: in r²SCAN and on the same k-points, another state, with opposed spins and no net moment, has a gap that is 0.11 eV wider."]}, "run_times": {"this_property": ["Our DFT code, r²SCAN single point with density of states, 2 runs (8 atoms, 270 k-points, 1,600-point k-mesh for the density of states, spin-polarised): 21 to 51 s each on 16 vCPUs.", "Of these, the runs added for the analysis of the shells (methods run: r²SCAN) used 14 vCPU-minutes.", "Of these, the runs added for the analysis of the band edges (methods run: r²SCAN) used 5.6 vCPU-minutes.", "A calculation may also rest on runs that weren't added for it."]}}